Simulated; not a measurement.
{"formula": "ZnV3(P2O7)2", "space_group": "P2_1/c", "property": "magnetic ground state among collinear orders", "method": {"name": "r²SCAN+U (U = 1 eV on V)", "program": "dft", "known_error": "On oxides and halides with a U in our tests, it told rightly whether a magnet has a net moment or is an antiferromagnet in 158 of 184, missed measured ordered moments by 0.3 μB on average, and gave an order to 10 of 11 that really have none. Its competing phases and elements may have used any of our builds. Put on one zero, their energies agreed within 0.13 meV per atom in nine of ten, but about one magnetic run in fifty ended in another state."}, "notes": ["The moments are spins alone, and a site's is that within a sphere whose radius is about 0.4 of its atom's shortest bond.", "A label such as V1 counts that element's sites, in the structure's order.", "In our tests on oxides, the gap in r²SCAN with a U missed measured ones by 0.5 eV on average, and was about as often too wide as too narrow."], "caution": "Some of these results are doubtful; see the notes after them.", "values": {"magnetic_order": "antiferromagnetic", "kind_of_order_is_decided_in_this_method": true, "net_moment_μB_per_formula_unit": 0.0, "site_moments_μB": {"V1": [2.21, -2.21], "V2": [2.23, -2.23]}, "list_of_orders": [{"order": "the ground state's order (spins opposed in all of the V1–V2 pairs at 3.03 Å, all of the V2–V2 pairs at 3.21 Å, half of the V1–V2 pairs at 4.76 Å and all of the V2–V2 pairs at 5.11 Å)", "energy_meV_per_magnetic_atom": -68}, {"order": "spins opposed in all of the V1–V2 pairs at 3.03 Å, all of the V2–V2 pairs at 3.21 Å, half of the V1–V2 pairs at 4.76 Å and none of the V2–V2 pairs at 5.11 Å", "energy_meV_per_magnetic_atom": -68}, {"order": "spins opposed in all of the V1–V2 pairs at 3.03 Å, none of the V2–V2 pairs at 3.21 Å, all of the V1–V2 pairs at 4.76 Å and none of the V2–V2 pairs at 5.11 Å", "energy_meV_per_magnetic_atom": -60}, {"order": "parallel spins", "energy_meV_per_magnetic_atom": 0}]}, "structure": {"cell": {"a": 7.238, "b": 7.34, "c": 9.751, "beta": 112.48}, "sites": [["Zn", "2a", 0, 0, 0], ["V", "2b", 0.5, 0, 0], ["V", "4e", 0.3211, 0.1361, 0.4845], ["P", "4e", 0.0815, 0.0911, 0.6971], ["P", "4e", 0.3538, 0.7063, 0.1817], ["O", "4e", 0.1326, 0.5556, 0.8303], ["O", "4e", 0.1276, 0.237, 0.6032], ["O", "4e", 0.1515, 0.6001, 0.1527], ["O", "4e", 0.2075, 0.1156, 0.8652], ["O", "4e", 0.2902, 0.6139, 0.5973], ["O", "4e", 0.47, 0.5896, 0.1137], ["O", "4e", 0.4585, 0.7158, 0.3489]], "relaxed_in": "r²SCAN+U (U = 1 eV on V)", "starting_structure": "a calculated one from the Materials Project"}, "ground_state": {"method": "r²SCAN+U", "program": "dft", "energy_above_hull_meV_per_atom": 71}, "notes_on_the_results": {"notes": ["By their coarse meshes of k-points, the list's energies can be several meV off.", "Spins are opposed in all of the V1–V2 pairs at 2.95 Å and in all of the V2–V2 pairs at 3.19 Å. The spins form (010) layers 1.0 to 1.7 Å apart, two up and two down.", "This is the lowest state found from 21 collinear starts. The list's distances and energies, per V, are from rougher runs with fewer k-points, on the structure relaxed from parallel spins. With the two compared states relaxed and with the full k-points, this state lies 83 meV per V below parallel spins. The list leaves out further states, from −60 up."]}}